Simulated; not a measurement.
{"series": "on hydroxylated α-Al₂O₃(0001), with 15.3 bridging OH per nm²: first AlL₃ binds at O–H and loses L as HL; and in this step the grafted group loses L as HL to another O–H", "what_changes": "the ligand L", "about": "These values are gathered from the members' own records, and the series may have further members that aren't given here. A pair of members is compared in the methods that have both. The methods disagree on it if two put it in opposite orders, each by more than any stated margin, and it's otherwise too close to tell if one is within that margin. Signs are counted likewise. A percentage is null where the mean size is within the margin. Agreement between methods doesn't show that they're right.", "quantities": [{"quantity": "the barrier from the lowest earlier minimum on the surface to the saddle, in eV", "methods_and_checks": ["Plane-wave PAW DFT on slabs in VASP 6.6.1, with no zero-point terms. A learned potential proposed the structures, r²SCAN+rVV10 converged them, and any other method is a single point on those. This sort of step missed our check against measurements. Against 4 measured apparent activation energies, of silanes with silica's OH and of water with Al–CH₃, with zero-point terms added, r²SCAN+rVV10 was off by 0.27 eV on average (31% of their mean size), and too low in 2. On the same structures the error was 0.26 eV (30%) in HSE06-D3(BJ), 0.28 eV (33%) in rev-vdW-DF2, 0.48 eV (56%) in RPBE. Of 5 differences over 0.3 eV between those cases, r²SCAN+rVV10 had the right sign in 3, and was off by 0.45 eV (55%) on average. One reference was measured in supercritical CO₂, and one is our slope through two measured rates. No barrier of a metal precursor, or on a nitride, was checked. As a rough test of energies, one molecule's ligand exchanges in r²SCAN+rVV10 released this share of a whole cycle's measured heat, which includes the film's condensation: 72% for Al₂O₃. These checks, and any counts of repeated searches, are from calculations in our DFT code, another code. On our DFT code's structures for 81 cases, VASP's barriers and energies differed from that code's by a mean 0.016 eV in r²SCAN+rVV10 (1.4% of their mean size), by 0.009 eV or less in HSE06-D3(BJ) and RPBE (under 1%), and by 0.031 eV in rev-vdW-DF2 (3%). In the 38 quickest of 64 cases that were repeated whole, r²SCAN+rVV10's values differed by a median 0.013 eV (1%). But three of those searches ended with another path or site, and had values up to fourfold, or 1.5 eV, apart. RPBE has no dispersion term, so can put a state that dispersion binds, as it does a large adsorbed molecule, far too high. The methods' agreement is therefore also counted without it."], "members": [{"member": "NMe₂", "note": "Its own record lists a doubt. Its largest rise ends at a product far above its lowest.", "r²SCAN+rVV10": 0.26, "HSE06-D3(BJ)": 0.3, "rev-vdW-DF2": 0.23, "RPBE": 0.29}, {"member": "OMe", "r²SCAN+rVV10": 0.37, "HSE06-D3(BJ)": 0.38, "rev-vdW-DF2": 0.34, "RPBE": 0.37}, {"member": "OiPr", "r²SCAN+rVV10": 0.38, "HSE06-D3(BJ)": 0.4, "rev-vdW-DF2": 0.36, "RPBE": 0.32}, {"member": "acac", "note": "Its own record lists a doubt. Its largest rise ends at a product far above its lowest.", "r²SCAN+rVV10": 0.62, "HSE06-D3(BJ)": 0.69, "rev-vdW-DF2": 0.62, "RPBE": 1.04}, {"member": "iBu", "r²SCAN+rVV10": 0.79, "HSE06-D3(BJ)": 0.86, "rev-vdW-DF2": 0.73, "RPBE": 0.74}], "agreement": {"margin": 0.03, "all methods but RPBE": {"on_each_member's_sign": {"agree": 5, "disagree": 0}, "on_each_pair's_order": {"agree": 9, "disagree": 0, "too_close_to_tell": 1}}, "all methods": {"on_each_member's_sign": {"agree": 5, "disagree": 0}, "on_each_pair's_order": {"agree": 7, "disagree": 1, "too_close_to_tell": 2}}, "HSE06-D3(BJ) against r²SCAN+rVV10": {"on_each_member's_sign": {"agree": 5, "disagree": 0}, "on_each_pair's_order": {"agree": 9, "disagree": 0, "too_close_to_tell": 1}, "mean_difference": 0.042, "mean_absolute_difference_as_percent_of_the_mean_size": 8.7, "mean_absolute_difference_in_changes_between_members_as_percent_of_their_mean_size": 13.0}, "rev-vdW-DF2 against r²SCAN+rVV10": {"on_each_member's_sign": {"agree": 5, "disagree": 0}, "on_each_pair's_order": {"agree": 9, "disagree": 0, "too_close_to_tell": 1}, "mean_difference": -0.028, "mean_absolute_difference_as_percent_of_the_mean_size": 5.8, "mean_absolute_difference_in_changes_between_members_as_percent_of_their_mean_size": 9.9}, "RPBE against r²SCAN+rVV10": {"on_each_member's_sign": {"agree": 5, "disagree": 0}, "on_each_pair's_order": {"agree": 7, "disagree": 1, "too_close_to_tell": 2}, "mean_difference": 0.068, "mean_absolute_difference_as_percent_of_the_mean_size": 23.1, "mean_absolute_difference_in_changes_between_members_as_percent_of_their_mean_size": 79.4}}}, {"quantity": "the largest rise on the whole way from the reactants to the products, any desorption included, in eV", "methods_and_checks": ["Plane-wave PAW DFT on slabs in VASP 6.6.1, with no zero-point terms. A learned potential proposed the structures, r²SCAN+rVV10 converged them, and any other method is a single point on those. This sort of step missed our check against measurements. Against 4 measured apparent activation energies, of silanes with silica's OH and of water with Al–CH₃, with zero-point terms added, r²SCAN+rVV10 was off by 0.27 eV on average (31% of their mean size), and too low in 2. On the same structures the error was 0.26 eV (30%) in HSE06-D3(BJ), 0.28 eV (33%) in rev-vdW-DF2, 0.48 eV (56%) in RPBE. Of 5 differences over 0.3 eV between those cases, r²SCAN+rVV10 had the right sign in 3, and was off by 0.45 eV (55%) on average. One reference was measured in supercritical CO₂, and one is our slope through two measured rates. No barrier of a metal precursor, or on a nitride, was checked. As a rough test of energies, one molecule's ligand exchanges in r²SCAN+rVV10 released this share of a whole cycle's measured heat, which includes the film's condensation: 72% for Al₂O₃. These checks, and any counts of repeated searches, are from calculations in our DFT code, another code. On our DFT code's structures for 81 cases, VASP's barriers and energies differed from that code's by a mean 0.016 eV in r²SCAN+rVV10 (1.4% of their mean size), by 0.009 eV or less in HSE06-D3(BJ) and RPBE (under 1%), and by 0.031 eV in rev-vdW-DF2 (3%). In the 38 quickest of 64 cases that were repeated whole, r²SCAN+rVV10's values differed by a median 0.013 eV (1%). But three of those searches ended with another path or site, and had values up to fourfold, or 1.5 eV, apart. RPBE has no dispersion term, so can put a state that dispersion binds, as it does a large adsorbed molecule, far too high. The methods' agreement is therefore also counted without it."], "members": [{"member": "NMe₂", "note": "Its own record lists a doubt. Its largest rise ends at a product far above its lowest.", "r²SCAN+rVV10": 0.82, "HSE06-D3(BJ)": 0.74, "rev-vdW-DF2": 0.75, "RPBE": 0.29}, {"member": "OMe", "r²SCAN+rVV10": 0.75, "HSE06-D3(BJ)": 0.72, "rev-vdW-DF2": 0.7, "RPBE": 0.37}, {"member": "OiPr", "r²SCAN+rVV10": 0.91, "HSE06-D3(BJ)": 0.89, "rev-vdW-DF2": 0.84, "RPBE": 0.32}, {"member": "acac", "note": "Its own record lists a doubt. Its largest rise ends at a product far above its lowest.", "r²SCAN+rVV10": 1.9, "HSE06-D3(BJ)": 1.83, "rev-vdW-DF2": 1.67, "RPBE": 1.04}, {"member": "iBu", "r²SCAN+rVV10": 0.79, "HSE06-D3(BJ)": 0.86, "rev-vdW-DF2": 0.73, "RPBE": 0.74}], "agreement": {"margin": 0.03, "all methods but RPBE": {"on_each_member's_sign": {"agree": 5, "disagree": 0}, "on_each_pair's_order": {"agree": 6, "disagree": 0, "too_close_to_tell": 4}}, "all methods": {"on_each_member's_sign": {"agree": 5, "disagree": 0}, "on_each_pair's_order": {"agree": 4, "disagree": 3, "too_close_to_tell": 3}}, "HSE06-D3(BJ) against r²SCAN+rVV10": {"on_each_member's_sign": {"agree": 5, "disagree": 0}, "on_each_pair's_order": {"agree": 7, "disagree": 0, "too_close_to_tell": 3}, "mean_difference": -0.026, "mean_absolute_difference_as_percent_of_the_mean_size": 5.2, "mean_absolute_difference_in_changes_between_members_as_percent_of_their_mean_size": 14.5}, "rev-vdW-DF2 against r²SCAN+rVV10": {"on_each_member's_sign": {"agree": 5, "disagree": 0}, "on_each_pair's_order": {"agree": 8, "disagree": 0, "too_close_to_tell": 2}, "mean_difference": -0.096, "mean_absolute_difference_as_percent_of_the_mean_size": 9.3, "mean_absolute_difference_in_changes_between_members_as_percent_of_their_mean_size": 15.3}, "RPBE against r²SCAN+rVV10": {"on_each_member's_sign": {"agree": 5, "disagree": 0}, "on_each_pair's_order": {"agree": 5, "disagree": 3, "too_close_to_tell": 2}, "mean_difference": -0.482, "mean_absolute_difference_as_percent_of_the_mean_size": 46.6, "mean_absolute_difference_in_changes_between_members_as_percent_of_their_mean_size": 75.6}}}, {"quantity": "the reaction energy, in eV", "methods_and_checks": ["Plane-wave PAW DFT on slabs in VASP 6.6.1, with no zero-point terms. A learned potential proposed the structures, r²SCAN+rVV10 converged them, and any other method is a single point on those. This sort of step missed our check against measurements. Against 4 measured apparent activation energies, of silanes with silica's OH and of water with Al–CH₃, with zero-point terms added, r²SCAN+rVV10 was off by 0.27 eV on average (31% of their mean size), and too low in 2. On the same structures the error was 0.26 eV (30%) in HSE06-D3(BJ), 0.28 eV (33%) in rev-vdW-DF2, 0.48 eV (56%) in RPBE. Of 5 differences over 0.3 eV between those cases, r²SCAN+rVV10 had the right sign in 3, and was off by 0.45 eV (55%) on average. One reference was measured in supercritical CO₂, and one is our slope through two measured rates. No barrier of a metal precursor, or on a nitride, was checked. As a rough test of energies, one molecule's ligand exchanges in r²SCAN+rVV10 released this share of a whole cycle's measured heat, which includes the film's condensation: 72% for Al₂O₃. These checks, and any counts of repeated searches, are from calculations in our DFT code, another code. On our DFT code's structures for 81 cases, VASP's barriers and energies differed from that code's by a mean 0.016 eV in r²SCAN+rVV10 (1.4% of their mean size), by 0.009 eV or less in HSE06-D3(BJ) and RPBE (under 1%), and by 0.031 eV in rev-vdW-DF2 (3%). In the 38 quickest of 64 cases that were repeated whole, r²SCAN+rVV10's values differed by a median 0.013 eV (1%). But three of those searches ended with another path or site, and had values up to fourfold, or 1.5 eV, apart. RPBE has no dispersion term, so can put a state that dispersion binds, as it does a large adsorbed molecule, far too high. The methods' agreement is therefore also counted without it."], "members": [{"member": "NMe₂", "note": "Its own record lists a doubt. Its largest rise ends at a product far above its lowest.", "r²SCAN+rVV10": -0.39, "HSE06-D3(BJ)": -0.38, "rev-vdW-DF2": -0.33, "RPBE": -1.15}, {"member": "OMe", "r²SCAN+rVV10": 0.64, "HSE06-D3(BJ)": 0.51, "rev-vdW-DF2": 0.57, "RPBE": -0.12}, {"member": "OiPr", "r²SCAN+rVV10": 0.69, "HSE06-D3(BJ)": 0.59, "rev-vdW-DF2": 0.62, "RPBE": -0.35}, {"member": "acac", "note": "Its own record lists a doubt. Its largest rise ends at a product far above its lowest.", "r²SCAN+rVV10": 1.13, "HSE06-D3(BJ)": 1.09, "rev-vdW-DF2": 0.95, "RPBE": -0.13}, {"member": "iBu", "r²SCAN+rVV10": -1.51, "HSE06-D3(BJ)": -1.44, "rev-vdW-DF2": -1.47, "RPBE": -2.33}], "agreement": {"margin": 0.03, "all methods but RPBE": {"on_each_member's_sign": {"agree": 5, "disagree": 0}, "on_each_pair's_order": {"agree": 10, "disagree": 0}}, "all methods": {"on_each_member's_sign": {"agree": 2, "disagree": 3}, "on_each_pair's_order": {"agree": 8, "disagree": 1, "too_close_to_tell": 1}}, "HSE06-D3(BJ) against r²SCAN+rVV10": {"on_each_member's_sign": {"agree": 5, "disagree": 0}, "on_each_pair's_order": {"agree": 10, "disagree": 0}, "mean_difference": -0.038, "mean_absolute_difference_as_percent_of_the_mean_size": 8.0, "mean_absolute_difference_in_changes_between_members_as_percent_of_their_mean_size": 8.0}, "rev-vdW-DF2 against r²SCAN+rVV10": {"on_each_member's_sign": {"agree": 5, "disagree": 0}, "on_each_pair's_order": {"agree": 10, "disagree": 0}, "mean_difference": -0.044, "mean_absolute_difference_as_percent_of_the_mean_size": 9.6, "mean_absolute_difference_in_changes_between_members_as_percent_of_their_mean_size": 9.3}, "RPBE against r²SCAN+rVV10": {"on_each_member's_sign": {"agree": 2, "disagree": 3}, "on_each_pair's_order": {"agree": 8, "disagree": 1, "too_close_to_tell": 1}, "mean_difference": -0.928, "mean_absolute_difference_as_percent_of_the_mean_size": 106.4, "mean_absolute_difference_in_changes_between_members_as_percent_of_their_mean_size": 20.1}}}]}